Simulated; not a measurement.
{"formula": "BaNbSbO6", "space_group": "P-31c", "property": "point defect", "of": {"defect": "K on Ba's site"}, "method": {"name": "HSE06 supercell at one k-point, with the atoms held where r²SCAN left them after a search in PBEsol, and corrected for its size", "program": "VASP 6.6.1, with our DFT code for the band gap and the permittivities, and pydefect 0.10.1 for the correction", "known_error": "Only two deep acceptors' levels were checked, which were 0.06 and 0.13 eV deeper than measured; it binds localised holes less deeply than our study in r²SCAN, by up to 2 eV in the widest gaps."}, "notes": ["Charges from +1 to −1 were calculated, in a supercell of 72 atoms whose images lie 10.7 Å apart. There, at one mean-value k-point, away from Γ, VASP relaxed nine defect structures with PBEsol, and then, with r²SCAN, the best at each charge that the defect held. A relaxation stops, often at its first step in the second functional, once it is predicted to gain under 4 meV more in the first or 8 meV in the second, and that gain is counted. One that runs out of steps may have up to 50 meV left. The size correction (after Kumagai and Oba) uses a static permittivity of 12.2 to 15.5 by axis.", "VASP then ran HSE06 on three of the defect's structures and on the perfect cell, with the atoms held. Those are the states that were stable in r²SCAN or might become so, and the hybrid hasn't tested any other charge. The valence-band top is the perfect cell's highest level, moved by r²SCAN's step from its k-point to the true top, and the gap of 4.2 eV is HSE06's by our DFT code. These values leave out spin–orbit coupling, which hardly changes the ground state's gap.", "This K has no valence electron left to give once the defect's charge is −1, so at +1 the further holes are on the host's atoms. Only the nearest neighbours are listed, so longer bonds may be left out.", "In such a compound of Nb, HSE06's gap may be too wide as well as too narrow, and the levels' depths err with it.", "The remaining notes are on the crystal's structure and ground state.", "In a wide-gap oxide of Ti, V, Nb, Ta, Mo or W, the gap in r²SCAN is typically 0 to 15% below the measured edge of absorption, by our tests."], "caution": "Some of these results are doubtful; see the notes after them.", "structure": {"cell": {"a": 5.368, "c": 11.401}, "sites": [["Ba", "2b", 0, 0, 0], ["Nb", "2c", "1/3", "2/3", 0.25], ["Sb", "2d", "2/3", "1/3", 0.25], ["O", "12i", 0.0012, 0.393, 0.6523]], "relaxed_in": "r²SCAN", "starting_structure": "a calculated one from the Alexandria database"}, "values": {"host_band_gap_eV": 4.21, "stable_charges": null, "transition_levels": [{"charges": "+1/-1", "above_valence_band_eV": null, "below_conduction_band_eV": null}]}, "ground_state": {"method": "r²SCAN", "program": "our DFT code", "energy_above_hull_meV_per_atom": 47, "magnetic_order": "none"}, "notes_on_the_results": {"notes": ["As the Fermi level rises through the gap, the defect's charge seems to go from +1 to −1. (+1/−1) isn't settled: at a charge of 0, the study in r²SCAN, with self-interaction taken out, traps its hole, and the hybrid binds it less than that study does, and by under 0.6 eV if at all, on a structure from that study. Whatever that state's energy, the charges +1 and −1 cross 0.61 eV above the valence-band top and 3.60 eV below the conduction-band bottom, so the acceptor level is at least that deep. The charge of +1 may not be stable at all, since the state at a charge of 0 may lie lower.", "Counting from the valence-band top, the study from r²SCAN's energies, in the same gap, has (+1/0) unsettled at 0.16 eV; (0/−1) at 0.96 eV. That study's energy at a charge of 0 isn't plain r²SCAN's, whose self-interaction tends to spread a carrier. The trapped hole's energy is taken from its orbital, as calculated in the same structure without that carrier.", "At a charge of −1, it has 6 O at 2.76 Å, where Ba had 6 O at 2.73 Å. At a charge of +1, it has 6 O at 2.69 to 3.25 Å, where Ba had 6 O at 2.73 Å, and two O have formed a bond of 1.57 Å.", "With self-interaction taken out, the study in r²SCAN traps a hole 0.96 eV from the valence-band top, at a charge of 0. Methods can differ by half an eV or more on such a carrier, even on one structure.", "These further numbers aren't settled. A state at a charge of 0 isn't counted, since a carrier is bound less than in r²SCAN with its self-interaction taken out. If it is counted, then by HSE06's own states, at +1, 0 and −1, the metastable (0/−1) lies 0.54 eV above the valence-band top."]}, "run_times": {"this_property": ["Our DFT code, r²SCAN single point (18 atoms, 48 k-points): 11 s on 4 vCPUs (AMD EPYC).", "Our DFT code, HSE06 single point (18 atoms, 32 k-points): 29 s on 16 vCPUs (AMD EPYC).", "Our DFT code, r²SCAN single point with band energies (18 atoms, 75 k-points, bands at 4 k-points): 9 s on 4 vCPUs (AMD EPYC).", "Our DFT code, r²SCAN DFPT Γ-point phonons, permittivity and Born charges with their ground state (18 atoms, 48 k-points, further k-points of its own for the field's response): 33 s on 16 vCPUs (AMD EPYC).", "pydefect, finite-size charge corrections, 14 runs: 2 to 3 s each on 4 vCPUs, summing to 34 s.", "Its runs, timed or not, include those on the perfect crystal, and the semilocal search for the defect's structures."]}}